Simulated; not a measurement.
{"formula": "CsNaPbCl6", "space_group": "P312", "property": "spin–orbit splittings at the band edges", "method": {"name": "r²SCAN with spin–orbit coupling", "program": "dft", "known_error": "In our tests on 11 semiconductors with no atom heavier than tellurium, r²SCAN's split-off energies were typically 5% under the measured ones (in Carrier and Wei, arXiv:cond-mat/0403409), while its gaps are usually too narrow, and its spin splittings have had only one test against measurement (Sakano et al., arXiv:1205.3005)."}, "notes": ["The bands, and so the gap, were made self-consistent with spin–orbit coupling, with no atom moved.", "Coordinates of k are in the reciprocal axes of the conventional cell.", "The remaining notes are on the crystal's structure and ground state.", "The gap of a halide in r²SCAN+rVV10 is typically 25 to 35% too narrow, by our tests."], "values": {"r²SCAN_gap_without_the_coupling_eV": 2.23, "r²SCAN_gap_with_the_coupling_eV": 2.25, "valence_top_at": "near k = (0.25, 0.25, 0.17)", "conduction_bottom_at": "Γ", "valence_spin_splitting_meV": 21, "conduction_spin_splitting_meV": 0, "conduction_spin_splitting_coefficient_α_eV_Å": "under 0.05"}, "structure": {"cell": {"a": 6.918, "c": 7.555}, "sites": [["Cs", "1a", 0, 0, 0], ["Na", "1d", "1/3", "2/3", 0.5], ["Pb", "1f", "2/3", "1/3", 0.5], ["Cl", "6l", 0.3792, 0.0235, 0.6963]], "relaxed_in": "r²SCAN+rVV10", "starting_structure": "a calculated one from the Alexandria database"}, "ground_state": {"method": "r²SCAN+rVV10", "program": "dft", "energy_above_hull_meV_per_atom": 69, "magnetic_order": "none"}, "notes_on_the_results": {"notes": ["Without the coupling, neither edge is a threefold level that lies clear of the other bands, so no split-off energy is given.", "Spins at the valence edge: the band's two branches lie 21 meV apart. The edge is a valley away from the k-points at which time reversal makes them meet, so it has no linear coefficient. Of such points the band comes nearest to the edge at M, 7.9 meV lower, near which its branches part by 2αk, with α of 0.07 eV Å along [2 1 0], under 0.05 roughly along [0 3 1], and next to nothing at right angles to both.", "Spins at the conduction edge: the band's two branches lie within 1 meV of each other. Near Γ they have no splitting that is linear in k, or one with a coefficient under 0.05 eV Å. The fit gives about 0.007, which is too small to be resolved here."]}, "run_times": {"this_property": ["r²SCAN single point, 2 runs (9 atoms): 5 s (48 k-points) and 18 s (150 k-points) on 4 vCPUs (Intel Xeon).", "r²SCAN single point with band energies, 2 runs (9 atoms, 48 k-points): 7 s (bands at 8 k-points) and 12 s (bands at 34 k-points) on 4 vCPUs (Intel Xeon).", "r²SCAN+SOC single point with band energies (9 atoms, 48 k-points, with a search for the band edges over many further k-points): 23 s on 16 vCPUs (Intel Xeon).", "Together these used 8.9 vCPU-minutes."]}}